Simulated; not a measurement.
{"step": "HCN* → CN* + H*", "face": "C54-TiSi₂(111)", "about": "Part of a network of reactions for the thermal atomic layer deposition of TiSi2 on itself. The slab was cut from the crystal at rev-vdW-DF2's lattice (a = 4.805, b = 8.267, c = 8.541 Å), and is 6.9 Å thick, with its lowest 42% of atoms held and Si outermost. In rev-vdW-DF2 it had the lowest surface energy of 26 endings of 9 low-index faces that aren't polar, each in its smallest cell, at chemical potentials midway between those of the film's equilibria with its two neighbouring solids. In rev-vdW-DF2's tests of this slab with Cl, CO and an adatom, a finer k-mesh than the energies' moved an energy of adsorption by up to 0.01 eV (1.1%), a wider cell (where the site was the same) by 0.006 eV (0.5%), and more held layers by 0.04 eV (3.5%), where the percentages are of those energies' mean size. The film is taken to be this form of the crystal, though it may grow in another, or be amorphous.", "method": "Plane-wave PAW DFT in our DFT code. rev-vdW-DF2 made the structures and vibrations, from starts that learned potentials proposed, and r²SCAN+rVV10, optB88-vdW and RPBE are single points on those structures. optB88-vdW is close kin to rev-vdW-DF2, so their agreement shows little, and RPBE has no dispersion, so it binds large fragments too weakly. A star marks what is adsorbed. Each fragment is alone in its cell on a clean face, where a film that grows is crowded and rough. Energies are electronic, with no zero-point energy unless they say so. The slab is Ti24Si48, with its lowest 30 atoms held, in a cell of 1.36 nm² by 22.5 Å, with a dipole correction. Its k-mesh is 2×2 shifted for structures and 3×3 for energies, which are extrapolated from a Gaussian smearing of 0.2 eV. Each energy had a search for lower electronic states. rev-vdW-DF2's also tested for a magnet, and the other methods have spin only where it found one. Wavenumbers are with the slab held still, so by the reduced mass the stretch of a bond to one of its atoms is too low, by up to about half where that atom is much the lighter. Reactants and products are each at their lowest found, and apart, from runs that aren't among those timed here. Free molecules and solids were relaxed in rev-vdW-DF2 too, in cells and meshes of their own, and each method has one cutoff for them and the slab. Atoms count as bonded within 1.22 times the sum of their covalent radii plus 0.1 Å, and hollows of different stacking aren't told apart.", "search": "The learned potential PET-MAD began 18 scans and 40 guesses with the bonds half made, and refined the lowest, which it also tried at 24 other places. Another learned potential climbed from 32 copies of the lowest tops. DFT tried 2 of the lowest paths, and a lower one may exist. Moves between sites and conformers are taken to be faster than the step. One calculator jumped between all these structures, which is the likely cause of any warning on its trajectory's energy.", "known_errors": ["Against 15 barriers of small molecules on Ru, Rh, Ir and NiAl, derived from measurements (three are those of functionals that match molecular beams, one of them RPBE), the mean absolute error was 0.41 eV (46% of the mean size) in rev-vdW-DF2, 0.50 (55%) in r²SCAN+rVV10, 0.35 (39%) in optB88-vdW and 0.16 (18%) in RPBE. On average rev-vdW-DF2 put the 7 from the gas 0.56 eV (77%) too low, the 5 splittings on the surface 0.29 eV (31%) too low and the 3 recombinations 0.28 eV (22%) too high. In rev-vdW-DF2, 29 differences between them of over 0.2 eV (0.87 on average) were 58% off, and 86% had the right sign. So rev-vdW-DF2 missed our pass mark (0.2 eV and 25%, with differences under 50% off and 85% right in sign). RPBE met it. Trends between faces are barely tested. No measured case had a halogen, a precursor or a large ligand, or was on Mo or a silicide.", "A random 162 steps were searched again on PET-MAD alone, about three times as hard and from another seed. In rev-vdW-DF2 its top was over 0.1 eV lower (about 14% of a typical barrier) in 24, and that much higher in 11. Only 10 of the lower ones were converged saddles that lead to the products, and those were at most 0.5 eV lower.", "As a test of the program alone, VASP made r²SCAN+rVV10 single points on the same structures for 1099 steps of smaller fragments without spin. Its barriers differed from our DFT code's by a mean 0.004 eV (0.6% of their mean size), and by at most 0.03."], "outcome": "The top is a saddle that was converged on DFT's forces, with a negative curvature along its mode. DFT relaxations from its two sides gave the structures before and after it. Those could stop at 0.05 eV/Å, so either may be a shelf and no true minimum.", "top_above_the_reactants_eV": {"rev-vdW-DF2": 1.38, "r²SCAN+rVV10": 1.47, "optB88-vdW": 1.45, "RPBE": 1.4, "range": "0.09 eV, 6% of their mean size (0.09 eV without RPBE)"}, "top_above_the_free_molecule_eV": {"rev-vdW-DF2": -0.31, "r²SCAN+rVV10": -0.21, "optB88-vdW": -0.23, "RPBE": 0.65, "range": "0.96 eV, 274% of their mean size (0.10 eV without RPBE)", "signs": "differ, but only by RPBE's"}, "reaction_energy_eV": {"rev-vdW-DF2": 0.56, "r²SCAN+rVV10": 0.61, "optB88-vdW": 0.64, "RPBE": 0.55, "range": "0.09 eV, 15% of their mean size (0.08 eV without RPBE)", "signs": "agree"}, "rates": {"about": "By transition-state theory, at kT/h over the highest in free energy of the top and the two sides, with no tunnelling, diffusion or count of equivalent paths. Where two fragments meet, a constant is per site, and is to be multiplied by both coverages. The adsorbate's atoms vibrate harmonically on a rigid slab, with imaginary modes and those under 50 cm⁻¹ raised to that, which understates the entropy of what is loosely bound.", "°C": [200, 300, 400], "forward": {"rev-vdW-DF2_zero_point_change_to_the_top_eV": -0.18, "rev-vdW-DF2_prefactor_over_the_top_at_300_°C_per_s": "1.2e+13", "log10_rate_constant_per_s": {"rev-vdW-DF2": [0.2, 2.5, 4.2], "r²SCAN+rVV10": [-0.7, 1.8, 3.5], "optB88-vdW": [-0.6, 1.9, 3.6], "RPBE": [0.0, 2.3, 4.0], "range": [0.9, 0.7, 0.7], "range_without_RPBE": [0.9, 0.7, 0.7]}}, "backward": {"rev-vdW-DF2_zero_point_change_to_the_top_eV": -0.06, "rev-vdW-DF2_prefactor_over_the_top_at_300_°C_per_s": "8.4e+12", "log10_rate_constant_per_s": {"rev-vdW-DF2": [4.8, 6.2, 7.3], "r²SCAN+rVV10": [4.4, 5.9, 7.0], "optB88-vdW": [4.9, 6.3, 7.3], "RPBE": [4.4, 6.0, 7.0], "range": [0.5, 0.4, 0.3], "range_without_RPBE": [0.5, 0.4, 0.3]}}, "from_the_gas": {"about": "Of an ideal gas that is trapped at every collision, and then either leaves or takes this step, on 15 sites a nm².", "collisions_per_site_and_s_at_10_Pa": [16000.0, 14000.0, 13000.0], "log10_chance_per_collision": {"rev-vdW-DF2": [-0.2, -0.6, -1.0], "r²SCAN+rVV10": [-0.9, -1.3, -1.7], "optB88-vdW": [-0.7, -1.2, -1.6], "RPBE": [-9.9, -8.9, -8.1], "range": [9.7, 8.3, 7.1], "range_without_RPBE": [0.7, 0.7, 0.7]}}}, "in_rev-vdW-DF2": {"apart": {"HCN*": "C to 1 Si and 1 Ti; N to 1 Si and 2 Ti", "CN*": "C to 2 Ti; N to 1 Si and 1 Ti", "H*": "H to 1 Si and 1 Ti"}, "along_the_path": {"before": {"eV_against_the_top_on_the_structures_mesh": -0.77, "parting_C1–H2_Å": 1.12, "bonded": "C to 1 Si and 2 Ti; N to 1 Si and 1 Ti"}, "top": {"eV_against_the_top_on_the_structures_mesh": 0.0, "parting_C1–H2_Å": 1.73, "bonded": "C to 1 Si and 2 Ti; H to 1 Si and 1 Ti; N to 1 Si and 1 Ti"}, "after": {"eV_against_the_top_on_the_structures_mesh": -0.9, "parting_C1–H2_Å": 2.93, "bonded": "C to 2 Ti; H to 1 Si and 1 Ti; N to 1 Si and 1 Ti"}}, "at_the_top": {"bonds_to_the_slab_Å": {"C1–Si(s)": [1.89], "C1–Ti(s)": [2.16, 2.18], "H2–Si(s)": [1.79], "H2–Ti(s)": [1.9], "N3–Si(s)": [1.75], "N3–Ti(s)": [2.08]}, "own_bonds_Å": {"C1–N3": 1.35}, "bader_charge_e": -2.5, "bader_charges_e": {"C1": -0.64, "H2": -0.29, "N3": -1.57}, "work_function_eV": {"clean": 4.68, "with_it": 4.73}, "d_band_centre_of_the_bonded_atoms_when_clean_eV": 1.08, "largest_move_of_a_slab_atom_Å": 0.57, "wavenumbers_cm-1": "909i 302 349 371 550 575 788 1165 1239", "structure_Å": "C1 0.00 0.00 0.08; H2 -1.63 -0.54 -0.09; N3 0.66 -1.01 0.68; Ti(s) -1.10 0.19 -1.76; Ti(s) 1.82 -0.55 -0.99; Si(s) 0.57 1.79 -0.09; Si(s) -2.08 -2.15 -0.74; Si(s) 0.41 -2.66 0.18"}}, "notes": ["No barrier was sought between the gas and its adsorbed state."], "notes_on_the_results": {"doubts": ["CN* moves an atom of the slab by 0.82 Å, so it doesn't simply lie on the face as that was cut."]}, "run_times": ["a search for a fragment's poses with the learned potential PET-MAD (75 atoms): 134 s on 16 vCPUs (AMD EPYC).", "a search for a step's saddles with the learned potential PET-MAD (75 atoms): 897 s on 16 vCPUs (AMD EPYC).", "rev-vdW-DF2 search for a saddle and its ends in our DFT code, with the learned potential PET-MAD choosing the steps (75 atoms): 759 s on 16 vCPUs (AMD EPYC).", "rev-vdW-DF2 relaxation of a slab in our DFT code (72 atoms): 25 s on 16 vCPUs (AMD EPYC).", "rev-vdW-DF2 single point on a slab in our DFT code, with a search for lower electronic states, 3 runs (72 to 75 atoms): 15 to 308 s each on 16 vCPUs (AMD EPYC).", "r²SCAN+rVV10 single point on a slab in our DFT code, with a search for lower electronic states, 2 runs (72 to 75 atoms): 68 to 131 s each on 16 vCPUs (AMD EPYC).", "optB88-vdW single point on a slab in our DFT code, with a search for lower electronic states, 2 runs (72 to 75 atoms): 23 to 51 s each on 16 vCPUs (AMD EPYC).", "RPBE single point on a slab in our DFT code, with a search for lower electronic states, 2 runs (72 to 75 atoms): 31 to 37 s each on 16 vCPUs (AMD EPYC).", "searches for saddles and their ends with a learned potential, and not DFT (75 atoms): 17 s on one shared H100.", "rev-vdW-DF2 force constants of an adsorbate by finite differences in our DFT code (75 atoms): 260 s on 16 vCPUs (AMD EPYC)."]}